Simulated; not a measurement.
{"formula": "Cs2ZrTe3O12", "space_group": "R-3m", "property": "refractive index and optical absorption", "method": {"name": "r²SCAN by independent particles, moved to HSE06's gap, without excitons, local fields, phonons or spin–orbit coupling", "program": "dft", "known_error": "In our tests on 54 crystals with direct gaps over 1.2 eV, it missed the refractive index measured below the gap by 3% on average, while Abbe numbers were about a quarter too high, and absorption near the edge was often only half the measured."}, "notes": ["If p, d or f levels of Te form a band edge, spin–orbit coupling mixes them, which can brighten a weak or forbidden transition, though not one that parity forbids, and can shrink the spread between polarisations.", "The onsets share the error of HSE06's gap. In our tests on 150 semiconductors to which it gave 1 to 4 eV, HSE06 missed the measured gap by 0.3 eV on average, and was up to about 1 eV too narrow in ionic ones.", "The remaining notes are on the crystal's structure and ground state.", "The gap in r²SCAN is typically 20 to 30% too narrow, by our tests."], "structure": {"cell": {"a": 7.257, "c": 18.295}, "sites": [["Cs", "6c", 0, 0, 0.3742], ["Zr", "3a", 0, 0, 0], ["Te", "9d", 0.5, 0, 0.5], ["O", "18h", 0.1305, 0.8695, 0.1877], ["O", "18h", 0.1334, 0.8666, 0.9331]], "relaxed_in": "r²SCAN", "starting_structure": "a calculated one from the Alexandria database"}, "values": {"refractive_index_at_long_wavelengths": 1.87, "electronic_permittivity": 3.49, "refractive_index_at_589_nm": 1.9, "refractive_index_at_589_nm_by_polarisation": {"across c": 1.89, "along c": 1.94}, "birefringence_at_long_wavelengths": 0.045, "birefringence_at_589_nm": 0.051, "abbe_number": 32, "onset_of_direct_absorption_at_1_per_μm_eV": 4.22, "onset_above_band_gap_eV": 0.72, "onset_of_direct_absorption_at_10_per_μm_eV": 4.64, "direct_absorption_at_589_nm_per_μm": 0, "efficiency_of_an_ideal_solar_cell_0.5_μm_thick_by_direct_absorption_percent": 0.0}, "ground_state": {"method": "r²SCAN", "program": "dft", "energy_above_hull_meV_per_atom": 0, "magnetic_order": "none"}, "notes_on_the_results": {"notes": ["Every transition is moved up by 1.03 eV, which makes the least direct gap 3.99 eV, as in HSE06. The band gap in HSE06 is 3.51 eV, and without phonons nothing is absorbed between the two.", "The transition across r²SCAN's least direct gap, at Γ, is forbidden or nearly so: its Kane energy 2|p|²/m is under 0.01 eV. The first transition at that point whose mean Kane energy is 1 eV or more lies 0.20 eV higher.", "Some polarisation reaches 1 per μm at 4.21 eV, and at 4.31 eV all of them do, a spread of 0.10 eV. By axis, it is first reached at 4.21 eV across c and 4.31 eV along c.", "Up to 11 eV, the mean ε₂, smoothed by 0.1 eV, has peaks of 2.0 at 6.4 eV, 2.6 at 7.8 eV and 4.1 at 10.1 eV."]}, "run_times": {"this_property": ["HSE06 single point with band energies (18 atoms, 50 k-points, bands at 3 k-points): 38 s on 16 vCPUs (Intel Xeon).", "r²SCAN single point with independent-particle optics (18 atoms, 4×4×4 k-mesh, 138 bands, k·p interpolation between the k-points): 87 s on 4 vCPUs (Intel Xeon).", "r²SCAN single point with independent-particle optics (18 atoms, 4×4×4 k-mesh, 1 k-point for the optics, 35 empty bands): 29 s on 4 vCPUs (Intel Xeon).", "Together these used 18 vCPU-minutes."]}}